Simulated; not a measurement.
{"formula": "Zr3Fe", "space_group": "Pnma", "property": "altermagnetism and spin splitting", "method": {"name": "r²SCAN", "program": "dft", "known_error": "Its classing of a given order agreed with a second analysis for all 137 antiferromagnets in our tests, so it is as sure as the calculated order and structure."}, "notes": ["The remaining notes are on the crystal's structure and ground state.", "r²SCAN puts the magnetic metals Cr, Fe and Co too low in energy beside many of their compounds, so one that has been made can seem unstable, most of all where that element is among its competing phases.", "r²SCAN can give a metal moments that are too large, or that the real one lacks, and can choose the wrong order."], "caution": "The crystal's structure or ground state is in some doubt; see the notes after the results.", "values": {"is_altermagnet": false, "largest_spin_moment_within_a_sphere_μB": 0.95}, "structure": {"cell": {"a": 6.195, "b": 9.033, "c": 5.777}, "sites": [["Zr", "4c", 0.0399, 0.25, 0.1445], ["Zr", "8d", 0.178, 0.0624, 0.6724], ["Fe", "4c", 0.3877, 0.25, 0.9321]], "relaxed_in": "r²SCAN", "starting_structure": "a calculated one from the Alexandria database"}, "ground_state": {"method": "r²SCAN", "program": "dft", "energy_above_hull_meV_per_atom": 113, "magnetic_order": "antiferromagnetic"}, "notes_on_the_results": {"notes": ["In the calculated order, spins are opposed in all of the Fe–Fe pairs at 3.74 Å and in 1/4 at 4.80 Å. The real crystal's pattern can be another.", "It isn't an altermagnet, since a translation takes one spin's atoms to the other's, which makes the two spins' bands the same at every k-point. None of the orders that were searched is one.", "The remaining notes are on the crystal's structure and ground state.", "Another structure of this formula, a measured one (COD 1527778) in space group Cmcm, lies 32 meV per atom below the crystal."]}}